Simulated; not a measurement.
{"material": "amorphous SiO₂/largely crystalline HfO₂ with an oxide layer of 75% W and 25% Ge", "family": "dipole layers between amorphous silica and largely crystalline hafnia", "design": {"dopant": "W", "codopant": "Ge", "share": 25}, "added_cations_1e14_per_cm2": {"Ge": 1.81, "W": 5.44}, "method": "Learned potentials made this structure. NEP89 quenched the two films, and PET-MAD relaxed them, and then, with every mass set to 25 u, melted the middle of the stack at 5000 K, held it at 3200 K for 4.5 ps, cooled it to 1400 K in 9 ps and then to 100 K, and relaxed it. r²SCAN at 500 eV (PAW, Γ point, dipole correction) then relaxed it for up to 12 steps, towards 0.12 eV/Å. Atoms tagged 0 stayed where the potentials put them, and those tagged 2 moved as one body. The undoped stacks' and crystalline oxides' values were calculated beforehand in the DFT code, with the same PAW files. A threshold shift is the vacuum step of a blank, which is the same stack with a layer of HfO₂, less this stack's.", "check_against_measurements": "This method missed its check: for six elements, differences between mean shifts were 0.32 V off, where 0.25 was allowed and predicting no change gives 0.44. That supports a large change's direction, and not its size. The other quantities are unchecked. No measured shift was compared for Ge. No measured shift was compared for W.", "limits": "There is no silicon channel, gate metal or fixed charge, and the layer was put at the interface by hand. The potentials have no explicit long-range electrostatics. PET-MAD's energies favour large dipoles more than r²SCAN's do, so it probably exaggerates differences between layers. The slab's free faces can set its gap. The melt's height is fixed by an assumed volume for each oxide, which the added thickness mostly repeats.", "note": "This is one small glass. Its step scatters from glass to glass by 0.6 to 1.2 V, depending on the layer, so only the mean of many is a prediction. A state's shares are as the DFT code divides it among the atoms, and another division would give other shares.", "zero_of_the_shifts": "The blank only adds HfO₂ to HfO₂, which should shift nothing, yet its vacuum step lies 0.26 ± 0.05 V from that of the stack with no layer, for an unknown cause. So the zero of these shifts is unsure by about that much, and those from the blank were mostly more negative than the measured ones.", "threshold_shift_of_all_cells_V": {"mean": -0.291, "standard_error": 0.09, "cells": 120, "mean_from_the_stack_with_no_layer": -0.028}, "r2SCAN": {"vacuum_step_hafnia_less_silica_eV": -0.47, "slab_gap_eV": 1.999, "highest_filled_state_shares": {"O": 0.95, "Si": 0.0, "Hf": 0.04, "W": 0.01, "Ge": 0.0}, "lowest_empty_state_shares": {"O": 0.39, "Si": 0.02, "Hf": 0.0, "W": 0.58, "Ge": 0.0}, "threshold_shift_V": -1.153, "largest_force_left_eV_per_angstrom": 0.115, "dopants": {"Ge": {"effective_coordination_number": 4.11, "oxygen_bond_angstrom": 1.803, "share_of_its_oxygens_on_Si": 0.22, "share_of_its_oxygens_on_Hf": 0.67}, "W": {"effective_coordination_number": 4.47, "oxygen_bond_angstrom": 1.835, "share_of_its_oxygens_on_Si": 0.14, "share_of_its_oxygens_on_Hf": 0.64}}, "Si_O_Si_bridges": 44, "oxygens_on_one_Si": 8, "O_O_bonds": 0}, "structure_from_the_learned_potentials": {"cell_angstrom": [10.5, 10.5, 30.0], "elements": "O Si O Si O O O Si Si Si Si O O O O O O O Si O O O O O O O O Si Si O O O Si Si Si Si O O O O O Si O Si Si O O Si O O O Si Si Si O O Si O O O O O O O O O O Si Si O O Si O O O O Hf O Hf O Hf O O O O O O O Hf O O O O Hf O Hf Hf Hf Hf Hf O O O O O O O O Hf Hf O O O O O O O O Hf Hf O O Hf O Hf O O Hf O Hf O Hf O O Hf O Hf O Hf Hf O Hf O O O O O O O W O O O O W O Ge O W O O O W O O O O O W O O Ge W O", "tags": "111000110111011110001100110111010010110011110001111000000001000001000001122112111111121221121221221122221211112111222112122222222112112122121122111111111111111111111111111111", "positions_angstrom": [[9.222, 4.331, 14.072], [3.817, 1.55, 12.003], [6.981, 2.157, 10.113], [8.991, 2.382, 6.264], [5.299, 9.043, 7.163], [9.316, 6.219, 5.178], [2.843, 0.255, 12.392], [9.355, 10.317, 10.695], [4.609, 7.704, 7.746], [0.413, 4.737, 10.405], [7.015, 1.442, 11.584], [1.774, 8.455, 11.982], [9.418, 9.768, 7.525], [10.245, 2.176, 13.832], [6.926, 5.628, 9.589], [3.438, 2.717, 12.994], [4.247, 5.13, 9.571], [3.86, 3.095, 8.051], [1.38, 1.75, 6.622], [6.755, 5.609, 5.17], [0.063, 0.026, 11.795], [4.897, 7.577, 9.338], [10.026, 8.776, 5.176], [5.055, 3.831, 5.911], [7.94, 2.478, 12.489], [9.148, 0.913, 9.502], [8.08, 2.36, 7.617], [5.436, 6.169, 10.011], [9.377, 3.126, 12.814], [5.588, 7.206, 14.166], [10.437, 7.407, 7.375], [5.433, 10.26, 17.385], [5.292, 5.45, 5.844], [2.692, 6.386, 6.194], [2.692, 0.921, 9.306], [8.342, 5.941, 8.803], [5.407, 6.388, 11.6], [9.659, 5.341, 9.554], [0.071, 2.704, 6.536], [8.96, 0.892, 5.559], [1.72, 4.257, 9.536], [1.626, 10.052, 11.593], [10.221, 3.695, 11.525], [8.776, 5.974, 14.037], [9.948, 10.167, 6.027], [8.339, 5.241, 7.362], [8.464, 3.611, 5.344], [7.715, 1.413, 8.868], [7.597, 5.988, 12.951], [1.843, 10.237, 10.011], [3.596, 8.404, 16.434], [4.161, 2.634, 6.529], [5.199, 0.071, 7.678], [8.218, 5.172, 5.744], [0.951, 0.298, 6.024], [2.693, 2.35, 5.857], [10.4, 7.28, 5.744], [2.547, 5.174, 7.288], [3.906, 0.121, 8.656], [9.843, 8.93, 9.92], [8.208, 7.57, 8.644], [5.4, 6.366, 7.21], [3.919, 6.022, 5.16], [6.625, 0.3, 8.385], [1.715, 1.569, 8.186], [3.307, 1.883, 10.468], [4.995, 1.237, 6.552], [9.597, 8.398, 8.375], [3.162, 4.442, 8.615], [3.12, 7.67, 7.088], [1.366, 6.71, 5.343], [5.939, 6.036, 13.094], [6.038, 0.845, 19.561], [1.855, 9.69, 24.835], [1.856, 6.192, 24.84], [5.91, 5.79, 17.479], [4.113, 7.97, 20.746], [1.853, 2.69, 24.836], [4.165, 0.877, 20.72], [6.064, 2.817, 17.81], [4.488, 4.306, 17.508], [2.924, 2.527, 20.766], [10.283, 3.097, 20.655], [5.456, 7.94, 19.175], [1.525, 6.538, 17.241], [4.26, 4.442, 22.826], [2.891, 6.123, 21.024], [9.51, 4.448, 22.825], [3.006, 7.941, 24.411], [4.148, 3.093, 16.003], [8.226, 5.966, 21.064], [9.513, 7.94, 22.826], [0.076, 9.705, 21.183], [3.002, 0.94, 24.408], [6.781, 0.943, 23.023], [3.566, 4.064, 14.459], [0.42, 9.69, 23.306], [5.671, 6.192, 23.31], [5.135, 7.067, 16.065], [9.341, 7.834, 20.668], [9.507, 0.947, 22.823], [1.535, 4.442, 23.021], [9.546, 9.694, 24.774], [9.544, 2.694, 24.776], [8.358, 1.854, 19.0], [9.548, 6.192, 24.782], [7.977, 7.607, 19.135], [0.929, 6.006, 11.302], [1.435, 9.691, 19.592], [3.81, 4.276, 20.759], [6.785, 4.443, 23.02], [0.266, 6.327, 21.141], [7.932, 2.682, 21.331], [2.698, 7.997, 19.27], [4.256, 0.942, 22.826], [7.107, 6.192, 24.839], [4.297, 9.693, 24.784], [8.149, 9.781, 20.416], [1.538, 6.275, 19.502], [8.252, 0.942, 24.408], [2.814, 9.797, 21.04], [4.297, 6.189, 24.779], [8.256, 7.941, 24.41], [1.54, 7.941, 23.02], [3.003, 4.44, 24.41], [7.104, 2.694, 24.837], [6.787, 7.94, 23.022], [5.667, 2.693, 23.31], [7.106, 9.69, 24.836], [9.204, 0.965, 20.691], [3.029, 4.841, 18.848], [5.668, 9.691, 23.311], [5.425, 2.615, 21.129], [5.34, 9.621, 21.223], [0.417, 2.692, 23.307], [5.48, 6.318, 21.175], [8.254, 4.442, 24.409], [1.531, 0.941, 23.019], [6.845, 9.411, 18.852], [0.419, 6.193, 23.31], [0.26, 1.002, 19.313], [6.66, 6.111, 19.528], [4.262, 7.947, 22.829], [4.294, 2.691, 24.778], [5.46, 1.224, 12.041], [7.872, 4.293, 19.377], [8.437, 9.782, 17.471], [3.216, 0.45, 18.804], [3.332, 0.709, 15.81], [1.404, 6.896, 12.859], [2.732, 5.834, 13.199], [5.339, 4.675, 13.662], [6.672, 8.217, 16.739], [3.816, 5.601, 15.974], [3.682, 10.233, 17.145], [1.504, 4.14, 15.021], [8.841, 4.241, 21.008], [5.412, 4.325, 19.509], [8.354, 8.602, 16.098], [1.744, 2.66, 18.007], [8.155, 9.513, 14.682], [0.234, 4.66, 18.771], [1.522, 8.019, 16.359], [1.762, 7.818, 14.555], [9.888, 2.863, 16.739], [10.258, 8.276, 16.157], [0.221, 8.02, 19.221], [7.906, 0.031, 11.489], [6.678, 2.643, 19.475], [1.659, 9.591, 17.352], [8.394, 6.661, 15.42], [0.093, 3.255, 15.194], [0.152, 2.877, 18.524], [10.17, 6.653, 13.487]]}, "structure_after_r2SCAN": {"cell_angstrom": [10.5, 10.5, 30.0], "elements": "O Si O Si O O O Si Si Si Si O O O O O O O Si O O O O O O O O Si Si O O O Si Si Si Si O O O O O Si O Si Si O O Si O O O Si Si Si O O Si O O O O O O O O O O Si Si O O Si O O O O Hf O Hf O Hf O O O O O O O Hf O O O O Hf O Hf Hf Hf Hf Hf O O O O O O O O Hf Hf O O O O O O O O Hf Hf O O Hf O Hf O O Hf O Hf O Hf O O Hf O Hf O Hf Hf O Hf O O O O O O O W O O O O W O Ge O W O O O W O O O O O W O O Ge W O", "tags": "111000110111011110001100110111010010110011110001111000000001000001000001122112111111121221121221221122221211112111222112122222222112112122121122111111111111111111111111111111", "positions_angstrom": [[9.331, 4.35, 14.003], [3.853, 1.562, 11.974], [7.0, 2.161, 10.109], [8.991, 2.382, 6.264], [5.299, 9.043, 7.163], [9.316, 6.219, 5.178], [2.849, 0.292, 12.366], [9.367, 10.312, 10.691], [4.609, 7.704, 7.746], [0.432, 4.741, 10.356], [7.041, 1.444, 11.581], [1.852, 8.468, 11.835], [9.418, 9.768, 7.525], [10.376, 2.205, 13.711], [6.922, 5.602, 9.55], [3.504, 2.773, 12.911], [4.244, 5.142, 9.565], [3.86, 3.095, 8.051], [1.38, 1.75, 6.622], [6.755, 5.609, 5.17], [0.076, 0.012, 11.79], [4.9, 7.58, 9.327], [10.026, 8.776, 5.176], [5.055, 3.831, 5.911], [7.994, 2.474, 12.464], [9.162, 0.909, 9.494], [8.08, 2.36, 7.617], [5.452, 6.17, 9.987], [9.429, 3.136, 12.755], [5.793, 7.244, 14.07], [10.437, 7.407, 7.375], [5.624, 10.35, 17.106], [5.292, 5.45, 5.844], [2.692, 6.386, 6.194], [2.705, 0.945, 9.298], [8.342, 5.941, 8.803], [5.502, 6.44, 11.555], [9.676, 5.368, 9.526], [0.071, 2.704, 6.536], [8.96, 0.892, 5.559], [1.722, 4.219, 9.493], [1.645, 10.075, 11.563], [10.237, 3.696, 11.445], [8.928, 6.008, 13.947], [9.948, 10.167, 6.027], [8.339, 5.241, 7.362], [8.464, 3.611, 5.344], [7.722, 1.408, 8.869], [7.77, 6.013, 12.829], [1.825, 10.284, 9.986], [3.758, 8.499, 16.226], [4.161, 2.634, 6.529], [5.199, 0.071, 7.678], [8.218, 5.172, 5.744], [0.951, 0.298, 6.024], [2.693, 2.35, 5.857], [10.4, 7.28, 5.744], [2.547, 5.174, 7.288], [3.906, 0.121, 8.656], [9.848, 8.927, 9.914], [8.208, 7.57, 8.644], [5.4, 6.366, 7.21], [3.919, 6.022, 5.16], [6.625, 0.3, 8.385], [1.715, 1.569, 8.186], [3.344, 1.9, 10.439], [4.995, 1.237, 6.552], [9.597, 8.398, 8.375], [3.162, 4.442, 8.615], [3.12, 7.67, 7.088], [1.366, 6.71, 5.343], [6.116, 6.066, 13.008], [6.232, 0.936, 19.285], [2.131, 9.77, 24.586], [2.132, 6.272, 24.59], [6.158, 5.84, 17.256], [4.352, 8.04, 20.5], [2.129, 2.77, 24.587], [4.405, 0.96, 20.481], [6.337, 2.913, 17.555], [4.716, 4.374, 17.308], [3.191, 2.621, 20.53], [10.538, 3.162, 20.412], [5.642, 7.984, 18.886], [1.703, 6.63, 17.029], [4.536, 4.522, 22.577], [3.142, 6.22, 20.803], [9.785, 4.528, 22.576], [3.282, 8.021, 24.162], [4.304, 3.141, 15.844], [8.49, 6.032, 20.804], [9.789, 8.02, 22.577], [0.318, 9.782, 20.941], [3.278, 1.021, 24.159], [7.056, 1.023, 22.773], [3.726, 4.145, 14.332], [0.696, 9.77, 23.057], [5.946, 6.272, 23.061], [5.316, 7.161, 15.956], [9.582, 7.928, 20.427], [9.782, 1.027, 22.574], [1.811, 4.522, 22.772], [9.822, 9.774, 24.525], [9.82, 2.775, 24.527], [8.575, 1.909, 18.79], [9.824, 6.272, 24.532], [8.182, 7.715, 18.918], [1.013, 5.997, 11.21], [1.677, 9.775, 19.372], [4.074, 4.372, 20.537], [7.06, 4.524, 22.771], [0.517, 6.422, 20.896], [8.188, 2.759, 21.119], [2.928, 8.085, 19.026], [4.532, 1.022, 22.577], [7.383, 6.272, 24.59], [4.573, 9.773, 24.534], [8.386, 9.873, 20.173], [1.781, 6.36, 19.283], [8.527, 1.023, 24.158], [3.072, 9.872, 20.812], [4.573, 6.27, 24.53], [8.532, 8.021, 24.161], [1.816, 8.022, 22.771], [3.278, 4.52, 24.161], [7.38, 2.774, 24.588], [7.063, 8.021, 22.773], [5.942, 2.773, 23.06], [7.382, 9.771, 24.587], [9.451, 1.036, 20.468], [3.276, 4.944, 18.639], [5.944, 9.771, 23.062], [5.696, 2.699, 20.885], [5.624, 9.681, 20.926], [0.693, 2.772, 23.058], [5.745, 6.393, 20.92], [8.53, 4.523, 24.16], [1.807, 1.021, 22.77], [7.014, 9.49, 18.657], [0.695, 6.273, 23.061], [0.514, 1.085, 19.096], [6.921, 6.17, 19.279], [4.538, 8.028, 22.58], [4.57, 2.772, 24.529], [5.488, 1.218, 12.023], [8.126, 4.356, 19.13], [8.602, 9.93, 17.249], [3.439, 0.528, 18.578], [3.491, 0.776, 15.543], [1.554, 6.912, 12.738], [2.927, 5.895, 13.014], [5.526, 4.689, 13.542], [6.87, 8.308, 16.566], [4.014, 5.674, 15.817], [3.872, 10.336, 16.9], [1.642, 4.242, 14.818], [9.085, 4.305, 20.777], [5.659, 4.392, 19.276], [8.528, 8.723, 15.908], [2.041, 2.754, 17.8], [8.313, 9.591, 14.464], [0.5, 4.743, 18.551], [1.692, 8.129, 16.181], [1.958, 7.87, 14.383], [10.127, 2.884, 16.583], [10.432, 8.394, 15.949], [0.445, 8.114, 18.973], [7.918, 0.028, 11.467], [6.923, 2.712, 19.22], [1.841, 9.718, 17.139], [8.553, 6.741, 15.302], [0.268, 3.31, 15.034], [0.454, 2.96, 18.336], [10.349, 6.642, 13.419]]}, "run_times": ["melt and quench of 2 cells with the learned potential PET-MAD, 64 runs (174 atoms): 2,269 to 6,109 s each on 4 vCPUs (AMD EPYC, Intel Xeon).", "r²SCAN relaxation, 127 runs (174 atoms): 127 to 1,361 s each on 16 vCPUs (AMD EPYC, Intel Xeon).", "HSE06 single point, 4 runs (174 atoms): 421 to 807 s each on 16 vCPUs (AMD EPYC, Intel Xeon)."]}